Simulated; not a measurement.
{"formula": "InBr3", "space_group": "C2/m", "property": "an error bar on a formation energy", "method": {"name": "BEEF-vdW's ensemble, starting from the crystal as relaxed in r²SCAN+rVV10", "program": "VASP 6.6.1", "settings": {"compare": "elements"}, "run_in": "BEEF-vdW", "as_run": ["Energies in BEEF-vdW, by VASP. Each spread is one standard deviation over its ensemble of functionals, with the structures and densities held.", "The crystal was relaxed again in BEEF-vdW, and its volume grew by 13.8%."], "by_quantity": ["formation energy: BEEF-vdW, with its ensemble's spread"], "in_general": "The crystal, its elements and competing phases are relaxed in BEEF-vdW, which has an ensemble of variants (Wellendorff et al., 2012). All variants are GGAs with the same dispersion, so their spread misses shared errors. Of our 124 nonmagnetic compounds, 65% had a measured enthalpy within one spread. BEEF-vdW's formation enthalpies averaged 0.18 eV per atom too shallow for insulators, 0.12 for carbides, nitrides and borides, and about right for intermetallics. VASP gives the energies, their parts, forces and stresses, and ASE makes the ensemble's members from the parts. Our own scripts step the structures to their minima, take differences between phases, and work out the members' spread and shares."}, "notes": ["Energies in BEEF-vdW, by VASP. Each spread is one standard deviation over its ensemble of functionals, with the structures and densities held.", "It wasn't set against any competing phase."], "caution": "Some of these results are doubtful; see the notes after them.", "values": {"formation_energy_in_BEEF-vdW_in_eV_per_atom": "-0.848 (relaxed again to a c axis 6% longer than its ground state's)", "spread_of_the_formation_energy_over_BEEF-vdW's_ensemble_in_eV_per_atom": "0.07 (relaxed again to a c axis 6% longer than its ground state's)"}, "structure": {"cell": {"a": 6.729, "b": 11.648, "c": 6.683, "beta": 109.16}, "sites": [["In", "4g", 0, 0.1665, 0], ["Br", "4i", 0.2321, 0, 0.2477], ["Br", "8j", 0.2474, 0.173, 0.7556]], "relaxed_in": "r²SCAN+rVV10", "starting_structure": "a measured one from the Crystallography Open Database"}, "notes_on_the_results": {"notes": ["The crystal was relaxed again in BEEF-vdW, and its volume grew by 13.8%.", "Formation energy: −0.848 eV per atom, with a spread of 0.070, from tetragonal In (space group I4/mmm) and solid Br₂ (space group Cmce).", "In BEEF-vdW the crystal relaxed again to a c axis 6% longer than its ground state's. So a difference from a value for the ground state's structure may be partly the structure's."], "on_the_method": {"uncertainty_of_the_calculation": {"formation energy": "0.07 eV per atom"}}}, "run_times": {"this_calculation": ["VASP, BEEF-vdW single point (8 atoms, 3×3×3 k-mesh, light settings): 27 s on 16 vCPUs (AMD EPYC).", "The learned potential PET-OMat, finite-difference Hessian to precondition DFT's relaxation, 3 runs (8 atoms): 10 to 13 s each on 4 vCPUs (AMD EPYC), summing to 35 s.", "VASP, BEEF-vdW relaxation, 3 runs (8 atoms): from 2.9 min (84 k-points, 3 steps) to 3.1 min (3×3×3 k-mesh, 6 steps) on 16 vCPUs (AMD EPYC), summing to 9.1 min.", "VASP, BEEF-vdW single point with its error ensemble, 3 runs: from 24 s (1 atom, 16×16×16 k-mesh) to 59 s (8 atoms, 84 k-points) on 16 vCPUs (AMD EPYC), summing to 1.9 min.", "Together these used 3.1 vCPU-hours."]}}